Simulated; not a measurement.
{"formula": "Pd8AuSi2", "space_group": "Immm", "property": "electric field gradients and quadrupole couplings", "method": {"name": "r²SCAN", "program": "our DFT code", "known_error": "These runs use's own PAW data, which differ from the ground state's."}, "notes": ["The gradients are for atoms at rest. Vzz is the tensor's principal value of largest size. A coupling is the size of eQVzz/h, for the isotope's tabulated quadrupole moment Q (Stone, IAEA, INDC(NDS)-0833, 2021). A site's number counts its element's sites in the structure's order.", "Spin–orbit coupling is left out, which can move the gradients at and beside Au. In our tests it moved some heavy elements' by next to nothing, and Bi's in Bi₂Se₃ by over half."], "caution": "Some of these results are doubtful; see the notes after them.", "values": {"sites": {"Pd1": {"Vzz_1e21_V_per_m2": 2.5, "asymmetry": 0.63, "isotope": "105Pd", "quadrupole_coupling_size_MHz": 39.9, "highest_NQR_line_MHz": 11.2}, "Pd2": {"Vzz_1e21_V_per_m2": 2.21, "asymmetry": 0.79, "isotope": "105Pd", "quadrupole_coupling_size_MHz": 35.2, "highest_NQR_line_MHz": 9.63}, "Pd3": {"Vzz_1e21_V_per_m2": -4.59, "asymmetry": 0.52, "isotope": "105Pd", "quadrupole_coupling_size_MHz": 73.3, "highest_NQR_line_MHz": 21.0}, "Au": {"Vzz_1e21_V_per_m2": 2.49, "asymmetry": 0.09, "Vzz_axis": "along b", "isotope": "197Au", "quadrupole_coupling_size_MHz": 32.9, "highest_NQR_line_MHz": 16.5}, "Si": {"Vzz_1e21_V_per_m2": 1.99, "asymmetry": 0.95}}}, "structure": {"cell": {"a": 3.885, "b": 6.957, "c": 12.113}, "sites": [["Pd", "4g", 0, 0.3087, 0], ["Pd", "4i", 0, 0, 0.1542], ["Pd", "8l", 0, 0.2143, 0.3368], ["Au", "2b", 0, 0.5, 0.5], ["Si", "4j", 0.5, 0, 0.3121]], "relaxed_in": "r²SCAN", "starting_structure": "a guess, made by putting other elements into a known structure and scaling its cell"}, "ground_state": {"method": "r²SCAN", "program": "our DFT code", "energy_above_hull_meV_per_atom": 70, "magnetic_order": "none"}, "repeats": [{"of": "a calculation of field gradients", "report": ["Electric field gradients at Au, by VASP in r²SCAN, for the crystal at rest. Vzz is the tensor's principal value of largest size, in 10²¹ V/m², and η its asymmetry. C_Q is the size of eQVzz/h, for ¹⁹⁷Au, which has spin 3/2 and Q = +547 mb. Every atom is held where it was in our DFT code's calculation of the field gradients.", "Au: Vzz = +2.38 along b and η = 0.26, so ¹⁹⁷Au has C_Q = 31.4 MHz and its NQR line at 15.9 MHz.", "Vzz at other sites: Pd1 +1.65, Pd2 +2.06, Pd3 −4.08, Si +2.04 (with η = 0.93, so of unsure sign).", "Spin–orbit coupling is left out, which can move the gradients at and beside Au.", "The number of sites follows from the structure, which the repeat holds, so it isn't checked.", "In our repeats of about 150 crystals, VASP's gradients of over 10²¹ V/m² at Os to Hg differed in size from those of our DFT code by a median 19%, and were the larger four times in five."]}], "notes_on_the_results": {"notes": ["At Au, a coarser mesh of k-points changes the gradient by 6%.", "By Löwdin's projections in our DFT code, Au's d orbitals hold 9.70 electrons, and dxy + dx²−y² − (dxz + dyz)/2 − dz² is +0.01, with z along the axis of Vzz. These counts move charge from anions to cations, so they compare only between sites with like neighbours, and to about 0.03 electron. A positive imbalance makes Vzz more positive, but uneven p orbitals, which aren't counted, often outweigh it.", "The gradient at Pd1, Pd2 and Pd3 is what is left of large parts that cancel. In our repeats of gradients over 0.3 × 10²¹ V/m² that passed our other checks, our DFT code's and VASP's sizes differed by over a quarter at 3 of 36 sites of Pd.", "The gradient at Au is less sure than the known error says. Those of linear gold(I) were 11 to 38% too small, and those of square-planar gold(III) up to 1.9 mm/s off, most of all where the measured one is near zero.", "At Pd1, Pd2, Pd3 and Si, a coarser mesh of k-points may change the gradient by up to a quarter, or by 0.04 × 10²¹ V/m² where it is small.", "Where the asymmetry is near 1, Vzz's sign and axis say little."]}, "run_times": {"this_property": ["Our DFT code, r²SCAN single point with electric field gradients (11 atoms, 1,152 k-points): 56 s on 4 vCPUs (Intel Xeon).", "Our DFT code, r²SCAN single point with electric field gradients on a coarser k-mesh as a check (11 atoms, 540 k-points): 69 s on 4 vCPUs (Intel Xeon).", "Our DFT code, r²SCAN single point (11 atoms, 540 k-points): 39 s on 4 vCPUs (Intel Xeon).", "Together these used 11 vCPU-minutes."]}}